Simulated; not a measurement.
{"formula": "In2AlSb3", "space_group": "I-4m2", "property": "point defect", "of": {"defect": "Sn on In's site"}, "method": {"name": "r²SCAN+rVV10 supercell at one k-point, searched from several starting structures in PBEsol, corrected for its size, and set against HSE06's band edges", "program": "VASP 6.6.1, with our DFT code for the band edges and the permittivity, and pydefect 0.10.1 for the correction", "known_error": "Twenty donors' levels were 0.15 eV from measured ones on average, but the seven deeper than 0.1 eV were 0.4 off and the worst 1.4; formation energies were 0.5 eV off for Schottky and Frenkel pairs, nearly all in halides, and a like calculation of neutral oxygen vacancies was 0.8 eV off."}, "notes": ["Charges from +1 to −3 were calculated, in a supercell of 54 atoms whose images lie 13.6 Å apart. There, at one mean-value k-point, away from Γ, VASP relaxed 19 defect structures with PBEsol, and then, with r²SCAN+rVV10, the best at each charge that the defect held. A relaxation stops, often at its first step in the second functional, once it is predicted to gain under 4 meV more in the first or 8 meV in the second, and that gain is counted. One that runs out of steps may have up to 50 meV left. The size correction (after Kumagai and Oba) uses a static permittivity of 14.4 to 14.7 by axis.", "Only the nearest neighbours are listed, so longer bonds may be left out.", "The remaining notes are on the crystal's structure and ground state.", "Without spin–orbit coupling, a narrow gap in r²SCAN+rVV10 of a compound of Sb, Te, Hg or Tl can be too wide as well as too narrow.", "With spin–orbit coupling a gap in r²SCAN+rVV10 is usually too narrow, so it needn't be nearer the real one than the gap without."], "caution": "Some of these results are doubtful; see the notes after them.", "structure": {"cell": {"a": 4.519, "c": 19.214}, "sites": [["In", "4e", 0, 0, 0.3365], ["Al", "2a", 0, 0, 0], ["Sb", "2c", 0, 0.5, 0.25], ["Sb", "4f", 0, 0.5, 0.5762]], "relaxed_in": "r²SCAN+rVV10", "starting_structure": "a calculated one, made by putting other elements into a structure from the Materials Project or the Crystallography Open Database and relaxing it with the learned potential PET-OMat"}, "values": {"host_band_gap_eV": 0.94, "stable_charges": [1, 0], "transition_levels": [{"charges": "+1/0", "above_valence_band_eV": 0.93, "below_conduction_band_eV": 0.0, "kind": "shallow donor"}], "formation_energy_with_fermi_level_at_valence_band_top_eV": {"+1": -0.19, "0": 0.74, "-1": 1.89}, "formation_energy_with_fermi_level_in_mid_gap_eV": 0.27, "growth_for_these_energies": {"favours_the_defect": "most", "chemical_potentials_from_elements_at_0_K_eV": {"Sn": 0.0, "In": -0.4}, "in_equilibrium_with": ["the phases into which the crystal would decompose, in its place", "elemental Sb", "elemental Sn", "solid InAlSb₂ from Alexandria"]}}, "ground_state": {"method": "r²SCAN+rVV10", "program": "our DFT code", "energy_above_hull_meV_per_atom": 8, "magnetic_order": "none"}, "notes_on_the_results": {"notes": ["Aligned by the mean electrostatic potential, HSE06's valence-band top lies 0.15 eV below r²SCAN+rVV10's, and its conduction-band bottom 0.10 eV above r²SCAN+rVV10's, whose gap is 0.69 eV with the supercell's settings. These values leave out spin–orbit coupling, which narrows the ground state's gap by 0.21 eV. Unless it is said below, a deep level stays put while those edges move, so its depth changes by that edge's shift.", "The level (+1/0) is shallow: no deeper state of its electron was found by a search that began in PBEsol, and a hydrogen-like model with a calculated band mass of 0.073 free-electron masses binds it by under 0.01 eV. No negative state was found to be stable in the gap (though the crossing (+1/−1) lies only 0.10 eV inside the conduction band).", "At a charge of +1, it has 4 Sb at 2.84 Å, where In had 4 Sb at 2.81 Å.", "At a charge of −1 it or the atoms near it can rearrange, but the best such structure that was found misses being stable by 0.21 eV where it comes nearest: it has 3 Sb at 2.87 Å, 2 Al at 3.28 to 3.31 Å and 1 In at 3.43 Å, where In had 4 Sb at 2.81 Å (of which 1 Sb is now 3.87 Å away), and lies 1.8 Å off the site, and one Sb atom has moved 0.7 Å towards the defect's site.", "These energies put the crystal 8 meV per atom above its competing phases of other formulas, which is within the functional's error, so it is taken as level with them, which narrows the chemical potentials' range or fixes them.", "At a charge of −3 at least one starting structure didn't settle, or rearranged the whole cell, and is left out.", "With the Fermi level at the valence-band top, the formation energy is 3.70 eV at a charge of −2 and 5.38 eV at −3. By these runs those charges are never stable, and in a larger cell the defect may not keep them.", "With the Fermi level less than 0.19 eV above the valence-band top its energy is below zero, so it would form until it had pushed the Fermi level back."]}, "run_times": {"this_property": ["Our DFT code, r²SCAN single point, 2 runs (6 atoms): 7 s (75 k-points) and 12 s (243 k-points) on 4 vCPUs (AMD EPYC).", "Our DFT code, r²SCAN single point with band energies, 3 runs (6 atoms, 147 k-points): from 7 s (bands at 4 k-points) to 18 s (bands at 65 k-points) on 4 vCPUs (AMD EPYC), summing to 33 s.", "Our DFT code, HSE06 single point (6 atoms, 72 k-points): 26 s on 16 vCPUs (AMD EPYC).", "Our DFT code, r²SCAN DFPT Γ-point phonons, permittivity and Born charges with their ground state (6 atoms, 243 k-points, further k-points of its own for the field's response): 49 s on 16 vCPUs (AMD EPYC).", "pydefect, finite-size charge corrections, 26 runs: 2 to 3 s each on 4 vCPUs, summing to 54 s.", "Its runs, timed or not, include those on the perfect crystal, and any on an element, but not those behind its hull of competing phases."]}}